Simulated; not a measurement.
{"material": "amorphous SiO₂/largely crystalline HfO₂ with an oxide layer of 75% Ta and 25% Ba", "family": "dipole layers between amorphous silica and largely crystalline hafnia", "design": {"dopant": "Ta", "codopant": "Ba", "share": 25}, "added_cations_1e14_per_cm2": {"Ba": 1.81, "Ta": 5.44}, "method": "Learned potentials made this structure. NEP89 quenched the two films, and PET-MAD relaxed them, and then, with every mass set to 25 u, melted the middle of the stack at 5000 K, held it at 3200 K for 4.5 ps, cooled it to 1400 K in 9 ps and then to 100 K, and relaxed it. r²SCAN at 500 eV (PAW, Γ point, dipole correction) then relaxed it for up to 12 steps, towards 0.12 eV/Å. Atoms tagged 0 stayed where the potentials put them, and those tagged 2 moved as one body. The undoped stacks' and crystalline oxides' values were calculated beforehand in the DFT code, with the same PAW files. A threshold shift is the vacuum step of a blank, which is the same stack with a layer of HfO₂, less this stack's.", "check_against_measurements": "This method missed its check: for six elements, differences between mean shifts were 0.32 V off, where 0.25 was allowed and predicting no change gives 0.44. That supports a large change's direction, and not its size. The other quantities are unchecked. No measured shift was compared for Ba.", "limits": "There is no silicon channel, gate metal or fixed charge, and the layer was put at the interface by hand. The potentials have no explicit long-range electrostatics. PET-MAD's energies favour large dipoles more than r²SCAN's do, so it probably exaggerates differences between layers. The slab's free faces can set its gap. The melt's height is fixed by an assumed volume for each oxide, which the added thickness mostly repeats.", "note": "This is one small glass. Its step scatters from glass to glass by 0.6 to 1.2 V, depending on the layer, so only the mean of many is a prediction. A state's shares are as the DFT code divides it among the atoms, and another division would give other shares.", "zero_of_the_shifts": "The blank only adds HfO₂ to HfO₂, which should shift nothing, yet its vacuum step lies 0.26 ± 0.05 V from that of the stack with no layer, for an unknown cause. So the zero of these shifts is unsure by about that much, and those from the blank were mostly more negative than the measured ones.", "threshold_shift_of_all_cells_V": {"mean": -0.51, "standard_error": 0.082, "cells": 127, "mean_from_the_stack_with_no_layer": -0.246}, "r2SCAN": {"vacuum_step_hafnia_less_silica_eV": -2.087, "slab_gap_eV": 3.414, "highest_filled_state_shares": {"O": 0.91, "Si": 0.04, "Hf": 0.0, "Ta": 0.0, "Ba": 0.05}, "lowest_empty_state_shares": {"O": 0.37, "Si": 0.0, "Hf": 0.05, "Ta": 0.57, "Ba": 0.01}, "threshold_shift_V": 0.748, "largest_force_left_eV_per_angstrom": 0.05, "dopants": {"Ba": {"effective_coordination_number": 5.48, "oxygen_bond_angstrom": 2.739, "share_of_its_oxygens_on_Si": 0.38, "share_of_its_oxygens_on_Hf": 0.38}, "Ta": {"effective_coordination_number": 4.95, "oxygen_bond_angstrom": 1.934, "share_of_its_oxygens_on_Si": 0.3, "share_of_its_oxygens_on_Hf": 0.35}}, "Si_O_Si_bridges": 43, "oxygens_on_one_Si": 10, "O_O_bonds": 0}, "structure_from_the_learned_potentials": {"cell_angstrom": [10.5, 10.5, 30.0], "elements": "O Si O O O O Si O O O Si O O O Si O O Si O Si O Si O O O Si O Si Si O Si Si O O O O Si O O O O O Si O O O O O Si Si Si Si O O O O O O O O Si O O Si Si Si O O Si O Si O Hf O O O Hf Hf Hf O O O Hf Hf O O O Hf Hf O O Hf O O O O Hf O O Hf Hf Hf O O O O O O Hf O Hf O O O O O Hf O Hf Hf O Hf O Hf O O O O O O Hf O Hf O O O O O Hf Hf O O O O O Ta O Ta O O O Ta Ta O O Ta O O O O O O O O Ba O Ba Ta O", "tags": "1010111101100101101110101000101111011100001000010010101001000001011011002222222111221221121211111221122211222111212121212121212122112212121112111111111111111111111111111", "positions_angstrom": [[10.2, 4.815, 14.797], [9.276, 6.598, 8.896], [2.692, 0.141, 11.45], [2.996, 5.014, 5.179], [7.29, 2.139, 11.285], [8.665, 8.202, 11.903], [10.016, 4.646, 13.19], [0.018, 10.109, 11.896], [1.563, 6.036, 6.91], [8.592, 6.165, 10.28], [1.22, 0.721, 11.887], [9.256, 2.443, 7.464], [2.486, 1.594, 8.903], [2.696, 5.812, 17.165], [8.118, 1.306, 7.352], [8.049, 10.294, 10.685], [3.93, 5.333, 12.148], [5.619, 5.34, 8.45], [5.372, 0.507, 10.518], [4.04, 9.994, 10.589], [8.991, 3.399, 12.864], [3.418, 9.474, 7.433], [3.025, 1.199, 15.375], [8.483, 7.932, 8.378], [7.083, 2.06, 14.028], [4.455, 5.193, 5.882], [5.246, 6.572, 5.52], [1.819, 4.564, 6.246], [9.384, 0.641, 17.429], [4.248, 5.209, 7.54], [2.295, 2.229, 14.372], [1.606, 2.705, 9.749], [3.109, 3.115, 13.256], [1.006, 4.575, 12.453], [0.328, 7.123, 8.842], [6.549, 6.53, 11.981], [8.92, 9.766, 11.933], [2.589, 3.68, 10.629], [0.644, 3.569, 8.751], [4.739, 2.2, 7.596], [10.146, 8.079, 6.468], [4.772, 8.794, 6.857], [8.171, 6.708, 11.751], [6.522, 4.073, 7.931], [7.016, 1.912, 6.319], [3.622, 9.763, 9.036], [6.17, 6.789, 7.978], [8.164, 0.687, 16.357], [5.922, 2.996, 6.84], [5.887, 7.631, 6.604], [6.937, 0.911, 10.295], [8.675, 8.676, 6.952], [1.294, 1.329, 13.421], [8.685, 10.321, 7.001], [0.741, 1.856, 10.827], [0.257, 4.085, 6.143], [2.465, 3.141, 6.768], [4.453, 7.762, 16.063], [2.119, 8.528, 7.286], [7.323, 1.287, 8.767], [10.026, 3.853, 7.597], [3.101, 0.407, 6.7], [5.366, 3.873, 5.58], [5.533, 5.267, 11.66], [0.922, 7.451, 7.349], [7.421, 2.92, 12.683], [6.294, 4.101, 12.513], [9.201, 5.213, 7.997], [2.627, 4.238, 12.171], [5.459, 5.162, 10.041], [3.167, 1.871, 7.448], [7.318, 8.254, 6.114], [9.702, 2.436, 23.291], [8.347, 9.439, 24.752], [3.096, 5.935, 24.762], [8.346, 5.935, 24.753], [9.714, 5.934, 23.285], [7.045, 4.183, 24.391], [9.714, 9.436, 23.283], [9.441, 5.936, 21.099], [4.172, 2.421, 21.135], [2.974, 9.713, 17.271], [1.8, 7.685, 24.392], [7.052, 7.686, 24.383], [9.072, 0.378, 19.029], [8.288, 0.699, 22.801], [5.897, 2.437, 24.82], [0.231, 2.57, 19.4], [8.067, 7.684, 20.657], [3.038, 4.178, 22.811], [1.47, 7.848, 16.058], [1.792, 0.687, 24.399], [6.678, 4.075, 19.028], [4.179, 9.376, 21.14], [6.908, 5.966, 20.72], [5.048, 2.088, 17.373], [5.466, 9.541, 19.55], [0.644, 2.436, 24.821], [5.567, 4.183, 23.007], [5.378, 2.448, 19.443], [2.783, 4.227, 20.681], [4.462, 5.936, 23.289], [0.318, 4.183, 23.008], [5.906, 5.941, 24.811], [6.935, 9.401, 20.984], [9.44, 2.39, 21.012], [3.051, 7.688, 22.807], [5.566, 0.69, 23.007], [4.45, 2.437, 23.298], [1.674, 9.37, 20.931], [2.7, 0.715, 20.708], [4.09, 7.64, 18.997], [5.908, 9.434, 24.813], [5.616, 9.642, 17.451], [5.577, 7.687, 22.995], [9.48, 7.695, 19.197], [7.045, 0.688, 24.39], [6.536, 0.741, 19.318], [4.462, 9.437, 23.291], [0.22, 9.404, 19.513], [3.088, 2.438, 24.78], [2.834, 7.661, 20.687], [8.289, 4.176, 22.803], [8.018, 4.194, 20.66], [0.655, 5.939, 24.816], [1.499, 7.774, 18.902], [3.096, 9.438, 24.763], [6.901, 2.497, 20.982], [0.318, 0.69, 23.008], [3.037, 0.699, 22.812], [5.459, 5.802, 19.264], [4.164, 4.205, 19.229], [1.794, 4.183, 24.398], [8.339, 2.437, 24.771], [2.294, 5.889, 14.384], [0.329, 7.686, 22.998], [10.068, 2.088, 17.447], [8.302, 7.688, 22.798], [7.964, 0.724, 20.748], [0.187, 5.928, 19.319], [9.467, 9.464, 21.139], [0.654, 9.433, 24.814], [4.189, 5.998, 21.099], [4.026, 0.653, 19.198], [1.675, 2.498, 20.926], [6.354, 7.87, 16.866], [8.263, 10.341, 13.308], [2.953, 7.767, 17.231], [6.65, 7.868, 18.959], [10.493, 5.983, 17.108], [5.905, 6.039, 17.28], [4.28, 0.548, 16.69], [7.19, 0.205, 14.804], [9.724, 8.166, 14.699], [1.161, 0.714, 19.272], [9.997, 7.885, 16.373], [1.757, 3.326, 15.464], [9.102, 5.9, 12.773], [1.635, 6.001, 20.803], [5.326, 0.317, 15.092], [1.372, 4.187, 19.091], [4.378, 8.687, 11.4], [8.179, 7.255, 16.784], [6.912, 8.85, 15.254], [8.169, 4.396, 16.662], [10.185, 9.701, 17.226], [3.384, 8.106, 13.484], [1.48, 5.179, 15.787], [9.35, 4.275, 19.116]]}, "structure_after_r2SCAN": {"cell_angstrom": [10.5, 10.5, 30.0], "elements": "O Si O O O O Si O O O Si O O O Si O O Si O Si O Si O O O Si O Si Si O Si Si O O O O Si O O O O O Si O O O O O Si Si Si Si O O O O O O O O Si O O Si Si Si O O Si O Si O Hf O O O Hf Hf Hf O O O Hf Hf O O O Hf Hf O O Hf O O O O Hf O O Hf Hf Hf O O O O O O Hf O Hf O O O O O Hf O Hf Hf O Hf O Hf O O O O O O Hf O Hf O O O O O Hf Hf O O O O O Ta O Ta O O O Ta Ta O O Ta O O O O O O O O Ba O Ba Ta O", "tags": "1010111101100101101110101000101111011100001000010010101001000001011011002222222111221221121211111221122211222111212121212121212122112212121112111111111111111111111111111", "positions_angstrom": [[10.398, 4.704, 14.611], [9.276, 6.598, 8.896], [2.82, 0.113, 11.436], [2.996, 5.014, 5.179], [7.327, 2.025, 11.289], [8.712, 8.204, 11.891], [10.1, 4.646, 13.019], [0.187, 10.002, 11.702], [1.563, 6.036, 6.91], [8.626, 6.158, 10.291], [1.332, 0.668, 11.814], [9.256, 2.443, 7.464], [2.486, 1.594, 8.903], [3.008, 5.727, 16.854], [8.118, 1.306, 7.352], [8.206, 10.245, 10.531], [4.004, 5.322, 12.089], [5.619, 5.34, 8.45], [5.485, 0.357, 10.522], [4.121, 9.912, 10.561], [9.098, 3.407, 12.642], [3.418, 9.474, 7.433], [3.241, 1.151, 15.159], [8.483, 7.932, 8.378], [7.285, 2.164, 14.013], [4.455, 5.193, 5.882], [5.246, 6.572, 5.52], [1.819, 4.564, 6.246], [9.696, 0.58, 17.07], [4.248, 5.209, 7.54], [2.388, 2.141, 14.224], [1.643, 2.733, 9.729], [3.092, 3.056, 13.074], [1.035, 4.651, 12.211], [0.328, 7.123, 8.842], [6.589, 6.542, 11.99], [9.08, 9.74, 11.781], [2.662, 3.731, 10.524], [0.644, 3.569, 8.751], [4.739, 2.2, 7.596], [10.146, 8.079, 6.468], [4.772, 8.794, 6.857], [8.201, 6.715, 11.751], [6.522, 4.073, 7.931], [7.016, 1.912, 6.319], [3.622, 9.763, 9.036], [6.17, 6.789, 7.978], [8.383, 0.619, 16.139], [5.922, 2.996, 6.84], [5.887, 7.631, 6.604], [7.017, 0.821, 10.269], [8.675, 8.676, 6.952], [1.344, 1.198, 13.38], [8.685, 10.321, 7.001], [0.84, 1.874, 10.85], [0.257, 4.085, 6.143], [2.465, 3.141, 6.768], [4.751, 7.675, 15.677], [2.119, 8.528, 7.286], [7.323, 1.287, 8.767], [10.026, 3.853, 7.597], [3.101, 0.407, 6.7], [5.366, 3.873, 5.58], [5.598, 5.276, 11.634], [0.922, 7.451, 7.349], [7.527, 2.924, 12.589], [6.386, 4.082, 12.416], [9.201, 5.213, 7.997], [2.673, 4.281, 12.076], [5.508, 5.18, 10.029], [3.167, 1.871, 7.448], [7.318, 8.254, 6.114], [10.038, 2.379, 22.872], [8.683, 9.382, 24.333], [3.432, 5.878, 24.342], [8.682, 5.878, 24.334], [10.05, 5.877, 22.865], [7.381, 4.126, 23.971], [10.05, 9.38, 22.864], [9.766, 5.886, 20.693], [4.495, 2.331, 20.708], [3.264, 9.601, 16.928], [2.136, 7.628, 23.972], [7.388, 7.629, 23.964], [9.424, 0.322, 18.671], [8.624, 0.642, 22.382], [6.233, 2.38, 24.4], [0.548, 2.512, 19.0], [8.399, 7.642, 20.235], [3.374, 4.121, 22.391], [1.774, 7.734, 15.726], [2.128, 0.63, 23.979], [7.0, 4.015, 18.63], [4.51, 9.339, 20.719], [7.245, 5.92, 20.294], [5.406, 2.051, 16.981], [5.811, 9.473, 19.144], [0.98, 2.379, 24.402], [5.903, 4.126, 22.587], [5.714, 2.396, 19.024], [3.103, 4.168, 20.266], [4.798, 5.879, 22.87], [0.654, 4.126, 22.589], [6.242, 5.884, 24.392], [7.265, 9.341, 20.588], [9.765, 2.331, 20.615], [3.387, 7.631, 22.388], [5.902, 0.633, 22.588], [4.786, 2.38, 22.879], [2.009, 9.32, 20.545], [3.035, 0.662, 20.285], [4.44, 7.565, 18.62], [6.244, 9.377, 24.394], [5.917, 9.575, 17.059], [5.913, 7.63, 22.576], [9.812, 7.653, 18.783], [7.381, 0.631, 23.971], [6.858, 0.678, 18.924], [4.798, 9.38, 22.872], [0.568, 9.35, 19.128], [3.424, 2.382, 24.36], [3.165, 7.601, 20.288], [8.625, 4.12, 22.383], [8.342, 4.138, 20.255], [0.991, 5.882, 24.396], [1.84, 7.713, 18.543], [3.432, 9.382, 24.344], [7.224, 2.445, 20.578], [0.654, 0.633, 22.588], [3.373, 0.642, 22.393], [5.781, 5.734, 18.86], [4.488, 4.144, 18.828], [2.13, 4.126, 23.978], [8.675, 2.38, 24.351], [2.459, 5.632, 14.099], [0.665, 7.629, 22.579], [10.384, 2.019, 17.065], [8.638, 7.631, 22.378], [8.282, 0.672, 20.349], [0.502, 5.866, 18.947], [9.804, 9.398, 20.736], [0.99, 9.376, 24.395], [4.524, 5.937, 20.695], [4.336, 0.591, 18.725], [1.998, 2.443, 20.518], [6.653, 7.819, 16.446], [8.512, 10.491, 13.106], [3.275, 7.674, 16.883], [7.005, 7.836, 18.538], [10.786, 5.952, 16.815], [6.231, 5.975, 16.895], [4.536, 0.502, 16.396], [7.392, 0.227, 14.577], [10.119, 8.145, 14.32], [1.503, 0.656, 18.869], [10.291, 7.84, 16.006], [1.891, 3.184, 15.383], [9.103, 5.898, 12.797], [1.971, 5.935, 20.415], [5.517, 0.244, 14.761], [1.69, 4.128, 18.681], [4.401, 8.555, 11.304], [8.483, 7.184, 16.348], [7.215, 8.829, 14.886], [8.312, 4.257, 16.255], [10.497, 9.65, 16.835], [3.155, 8.016, 13.247], [1.695, 5.046, 15.59], [9.672, 4.204, 18.728]]}, "run_times": ["melt and quench of 2 cells with the learned potential PET-MAD, 64 runs (169 atoms): 2,035 to 5,130 s each on 4 vCPUs (AMD EPYC, Intel Xeon).", "r²SCAN relaxation, 128 runs (169 atoms): 124 to 1,449 s each on 16 vCPUs (AMD EPYC, Intel Xeon).", "HSE06 single point, 4 runs (169 atoms): 440 to 736 s each on 16 vCPUs (AMD EPYC, Intel Xeon)."]}